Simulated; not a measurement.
{"formula": "BaZn2(AsO4)2", "space_group": "P2_1/c", "property": "point defect", "of": {"defect": "Cr on Zn's site", "site_is_one_of": [["Zn", "4e", 0.0804, 0.6857, 0.0568], ["Zn", "4e", 0.4291, 0.0758, 0.7194]]}, "method": {"name": "HSE06 supercell at one k-point, with the atoms held where r²SCAN left them after a search in PBEsol, and corrected for its size", "program": "VASP 6.6.1, with our DFT code for the band gap and the permittivities, and pydefect 0.10.1 for the correction", "known_error": "Twelve levels of V to Ni in five semiconductors, none an oxide or halide, lay 0.2 eV too near the valence band on average and up to 0.75."}, "notes": ["Charges from +4 to −2 were calculated, in a supercell of 104 atoms whose images lie 12.7 Å apart. There, at one mean-value k-point, away from Γ, VASP relaxed 45 defect structures with PBEsol, and then, with r²SCAN, the best at each charge that the defect held. A relaxation stops, often at its first step in the second functional, once it is predicted to gain under 4 meV more in the first or 8 meV in the second, and that gain is counted. One that runs out of steps may have up to 50 meV left. The size correction (after Kumagai and Oba) uses a static permittivity of 7.2 to 7.5 by axis.", "Only the nearest neighbours are listed, so longer bonds may be left out.", "The remaining notes are on the crystal's structure and ground state.", "The gap in r²SCAN is typically 20 to 30% too narrow, by our tests."], "caution": "Some of these results are doubtful; see the notes after them.", "structure": {"cell": {"a": 8.831, "b": 10.027, "c": 9.405, "beta": 91.41}, "sites": [["Ba", "4e", 0.2491, 0.0855, 0.1097], ["Zn", "4e", 0.0804, 0.6857, 0.0568], ["Zn", "4e", 0.4291, 0.0758, 0.7194], ["As", "4e", 0.0598, 0.0861, 0.7431], ["As", "4e", 0.4476, 0.7007, 0.067], ["O", "4e", 0.0093, 0.0638, 0.3076], ["O", "4e", 0.06, 0.1958, 0.6081], ["O", "4e", 0.0547, 0.6308, 0.6226], ["O", "4e", 0.2364, 0.08, 0.8174], ["O", "4e", 0.282, 0.6424, 0.0018], ["O", "4e", 0.4195, 0.1942, 0.5594], ["O", "4e", 0.4383, 0.6381, 0.6206], ["O", "4e", 0.4903, 0.1032, 0.2959]], "relaxed_in": "r²SCAN", "starting_structure": "a measured one from the Crystallography Open Database"}, "values": {"host_band_gap_eV": 5.2, "stable_charges": [2, 1, 0, -2], "further_charges_may_be_stable": true, "transition_levels": [{"charges": "+2/+1", "above_valence_band_eV": 1.57, "below_conduction_band_eV": 3.62}, {"charges": "+1/0", "above_valence_band_eV": 3.3, "below_conduction_band_eV": 1.89}, {"charges": "0/-2", "above_valence_band_eV": 4.89, "below_conduction_band_eV": 0.31}]}, "ground_state": {"method": "r²SCAN", "program": "our DFT code", "energy_above_hull_meV_per_atom": 0, "magnetic_order": "none"}, "notes_on_the_results": {"notes": ["VASP then ran HSE06 on seven of the defect's structures and on the perfect cell, with the atoms held. Those are the states that were stable in r²SCAN or might become so, with any other spin that lay lowest in PBEsol but that neither of the two could hold, and the hybrid hasn't tested any other charge. The valence-band top is the perfect cell's highest level, moved by r²SCAN's step from its k-point to the true top, and the gap of 5.2 eV is HSE06's by our DFT code.", "As the Fermi level rises through the gap, the defect's charge goes from +2 to +1, then 0, then −2. (+2/+1) lies 1.57 eV above the valence-band top and 3.62 eV below the conduction-band bottom. (+1/0) lies 3.30 eV above the valence-band top and 1.89 eV below the conduction-band bottom. (0/−2) lies 4.89 eV above the valence-band top and 0.31 eV below the conduction-band bottom. It takes more than one electron at once (negative U), and there the charge −1 lies 0.74 eV higher.", "Counting from the valence-band top, the study from r²SCAN's energies, in the same gap, has (+3/+2) at 0.07 eV; (+2/+1) at 2.01 eV; (+1/0) at 3.54 eV; (0/−1) at 4.08 eV; (−1/−2) at 4.41 eV.", "At a charge of +2, with two unpaired electrons and 95% of the atoms' spin on one Cr, it has 4 O at 1.75 to 1.79 Å, where Zn had 4 O at 1.92 to 1.96 Å. At a charge of +1, with three unpaired electrons and 97% of the atoms' spin on one Cr, it has 4 O at 1.86 to 1.90 Å, where Zn had 4 O at 1.92 to 1.96 Å. At a charge of 0, with four unpaired electrons and 98% of the atoms' spin on one Cr, it has 4 O at 1.98 to 2.03 Å, where Zn had 4 O at 1.92 to 1.96 Å. At a charge of −2, with two unpaired electrons and 96% of the atoms' spin on one Cr, it has 4 O at 1.69 to 1.95 Å, where Zn had 4 O at 1.92 to 1.96 Å, and lies 0.5 Å off the site, and 2 O atoms have moved 1.7 to 2.1 Å off their sites.", "At a charge of +4 the run of a structure that isn't among the stable ones in r²SCAN didn't finish soundly, and is left out.", "At a charge of +4 and +2 at least one starting structure didn't settle, or rearranged the whole cell, and is left out. It didn't settle on every site, so a lower one may have been missed. Where Cr has a partly filled d or f shell, its levels are less sure, since its structures and spins come from semilocal functionals, and a hybrid too can misplace such a shell. At a charge of +4 a state with two unpaired electrons lay lowest in PBEsol, but had some of its charge in a band. So the one that was kept, with no unpaired electrons, may be an excited state, and that charge more stable than it seems.", "HSE06 often makes so wide a gap too narrow, by a few tenths of an eV or, in the widest, by over 2 eV, so levels may lie further from one edge or both than is given, and one just inside the true gap may be missed."]}, "run_times": {"this_property": ["Our DFT code, r²SCAN single point (52 atoms, 16 k-points): 13 s on 16 vCPUs (AMD EPYC).", "Our DFT code, HSE06 single point (52 atoms, 8 k-points): 4.2 min on 32 vCPUs (AMD EPYC).", "Our DFT code, r²SCAN single point with band energies (52 atoms, 24 k-points, bands at 4 k-points): 19 s on 16 vCPUs (AMD EPYC).", "Our DFT code, r²SCAN DFPT Γ-point phonons, permittivity and Born charges with their ground state (52 atoms, 16 k-points, further k-points of its own for the field's response): 4.8 min on 16 vCPUs (AMD EPYC).", "pydefect, finite-size charge corrections, 45 runs: 1 to 6 s each on 4 vCPUs, summing to 1.7 min.", "Its runs, timed or not, include those on the perfect crystal, and the semilocal search for the defect's structures."]}}